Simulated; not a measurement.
{"formula": "CuRhO2", "space_group": "R-3m", "property": "point defect", "of": {"defect": "interstitial Cu"}, "method": {"name": "HSE06 supercell at one k-point, with the atoms held where r²SCAN left them after a search in PBEsol, and corrected for its size", "program": "VASP 6.6.1, with our DFT code for the band gap and the permittivities, and pydefect 0.10.1 for the correction"}, "notes": ["Charges from +3 to −1 were calculated, in a supercell of 72 atoms whose images lie 9.6 Å apart. There, at one mean-value k-point, away from Γ, VASP relaxed nine defect structures with PBEsol, and then, with r²SCAN, the best at each charge that the defect held. A relaxation stops, often at its first step in the second functional, once it is predicted to gain under 4 meV more in the first or 8 meV in the second, and that gain is counted. One that runs out of steps may have up to 50 meV left. The size correction (after Kumagai and Oba) uses a static permittivity of 9.2 to 12.3 by axis.", "Where Cu has a partly filled d or f shell, its levels are less sure, since its structures and spins come from semilocal functionals, and a hybrid too can misplace such a shell.", "Each charge's spin was chosen at a k-point that splits degenerate levels, and in PBEsol unless another came close there, so a higher one may be the true one. Only its likeliest places were calculated, so a lower one may have been missed. Only the nearest neighbours are listed, so longer bonds may be left out.", "The remaining notes are on the crystal's structure and ground state.", "r²SCAN puts Cu's and Ag's filled d levels too high, so such a compound's gap is typically 0.8 to 1.5 eV too narrow, and can close."], "caution": "Some of these results are doubtful; see the notes after them.", "structure": {"cell": {"a": 3.085, "c": 17.024}, "sites": [["Cu", "3a", 0, 0, 0], ["Rh", "3b", 0, 0, 0.5], ["O", "6c", 0, 0, 0.1072]], "relaxed_in": "r²SCAN", "starting_structure": "a measured one from the Crystallography Open Database"}, "values": {"host_band_gap_eV": 2.25, "stable_charges": [1, 0], "transition_levels": [{"charges": "+1/0", "above_valence_band_eV": null, "below_conduction_band_eV": null}]}, "ground_state": {"method": "r²SCAN", "program": "our DFT code", "energy_above_hull_meV_per_atom": 0, "magnetic_order": "none"}, "notes_on_the_results": {"notes": ["VASP then ran HSE06 on two of the defect's structures and on the perfect cell, with the atoms held. Those are the states that were stable in r²SCAN or might become so, with any other spin that lay lowest in PBEsol but that neither of the two could hold, and the hybrid hasn't tested any other charge. The valence-band top is the perfect cell's highest level, moved by r²SCAN's step from its k-point to the true top, and the gap of 2.3 eV is HSE06's by our DFT code.", "A carrier is widely spread in the hybrid. In so small a cell its exchange with itself and the size correction then make its level too deep, so that isn't settled.", "As the Fermi level rises through the gap, the defect's charge goes from +1 to 0. (+1/0) isn't settled, and came out 2.05 eV above the valence-band top and 0.20 eV below the conduction-band bottom. No negative state was found to be stable in the gap.", "Counting from the valence-band top, the study from r²SCAN's energies, in the same gap, has (+1/0) shallow, about 0.062 eV from the conduction-band bottom by a hydrogen-like model.", "At a charge of +1, it has 3 O at 2.15 to 2.19 Å and 3 Cu at 2.30 Å. At a charge of 0, with one unpaired electron, it has 3 O at 2.15 to 2.18 Å and 3 Cu at 2.30 Å.", "At a charge of 0 a carrier has a wide orbital, which in so small a cell gains up to 0.16 eV too much by exchange with itself, so it may be bound that much less."], "on_the_method": {"known_error": "This sort of defect wasn't checked systematically, but donors' levels deeper than 0.1 eV were 0.3 eV from measured ones on average, and anion vacancies' 0.5 eV."}}, "run_times": {"this_property": ["Our DFT code, r²SCAN single point (4 atoms, 256 k-points): 4 s on 4 vCPUs (AMD EPYC).", "Our DFT code, HSE06 single point with band energies (4 atoms, 432 k-points, bands at 4 k-points): 44 s on 16 vCPUs (AMD EPYC).", "Our DFT code, r²SCAN single point with band energies (4 atoms, 400 k-points, bands at 4 k-points): 6 s on 4 vCPUs (AMD EPYC).", "Our DFT code, r²SCAN DFPT Γ-point phonons, permittivity and Born charges with their ground state (4 atoms, 500 k-points, further k-points of its own for the field's response): 29 s on 4 vCPUs (Intel Xeon Platinum 8488C).", "pydefect, finite-size charge corrections, 10 runs: 2 to 3 s each on 4 vCPUs (AMD EPYC), summing to 23 s.", "Its runs, timed or not, include those on the perfect crystal, and the semilocal search for the defect's structures."]}}